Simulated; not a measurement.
{"formula": "CuF", "space_group": "I4_1/amd", "property": "band gap", "method": {"name": "HSE06, without phonons or spin–orbit coupling, but for the values that name the coupling", "program": "dft", "known_error": "In our tests on 80 compounds of Cu or Ag, HSE06 missed the measured gap by 0.35 eV on average, and was usually too narrow."}, "values": {"band_gap_eV": 2.6, "gap_type": "direct", "valence_top_at": "Γ", "conduction_bottom_at": "Γ", "least_direct_gap_eV": 2.6, "band_gap_with_spin_orbit_eV": 2.58}, "structure": {"origin_choice": 2, "cell": {"a": 5.41, "c": 7.54}, "sites": [["Cu", "8c", 0, 0, 0], ["F", "8e", 0, 0.25, 0.1669]], "relaxed_in": "r²SCAN", "starting_structure": "a calculated one from the Open Quantum Materials Database"}, "ground_state": {"method": "r²SCAN", "program": "dft", "energy_above_hull_meV_per_atom": 244, "band_gap_eV": 1.32, "magnetic_order": "none"}, "notes_on_the_results": {"notes": ["The gap with spin–orbit coupling is HSE06's, less the 0.02 eV that the coupling takes from the gap in r²SCAN on this structure."]}, "run_times": {"this_property": ["HSE06 single point with band energies (8 atoms, 5×5×5 k-mesh, bands at 3 k-points): 20 s on 16 vCPUs (Intel Xeon).", "r²SCAN+SOC single point with band energies (8 atoms, 75 k-points, with a search for the band edges over many further k-points): 8 s on 16 vCPUs (Intel Xeon).", "Together these used 7.5 vCPU-minutes.", "Of these, the runs added for a study of the band edges with spin–orbit coupling (methods run: r²SCAN+SOC) used 2.1 vCPU-minutes.", "A calculation may also rest on runs that weren't added for it."]}}